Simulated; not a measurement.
{"material": "amorphous Nb₅₁Ti₄₉ oxide", "family": "optical oxide films and glasses", "design": {"base": "Ti", "second": "Nb", "second_percent": 51, "third": null, "third_percent": 0, "fourth": null, "fourth_percent": 0}, "nominal_atomic_percent": {"Nb": 15.67, "O": 69.28, "Ti": 15.05}, "method": "One cell of this glass, which learned potentials quenched from the melt and DFT then relaxed. One cell's values scatter about the glass's. Springs kept the hot anions from pairing. So fast a quench leaves more disorder than a real glass has, and the composition may really crystallise or unmix. VASP then calculated the cells in r²SCAN+rVV10 at one k-point, without spin. A cell counts as relaxed if no force is over 0.15 eV/Å. A learned potential proposes how the ions follow a strain or a field, and directions in which it slides are pinned. That can leave one cell's modulus a fifth too high. The moduli are Voigt's averages, an upper bound. Neighbours are counted within 1.32 times the cation's usual distance to its three nearest anions, and their means are over the cations. The mean bond length averages each kind of bond's median. The formation energy is from the elements' crystals and molecules, whose runs had their own cutoff and k-meshes, with no correction. The electrons' responses are plain r²SCAN's. The spectrum is of independent electrons on a finer mesh, with the empty bands raised by HSE06's shift. Tauc's line is fitted where α is 30,000 to 200,000 per cm, and no gap is given where it ends well below the cells' lowest transitions. The index is at 633 nm, from ε∞ in a finite field, with that spectrum's dispersion.", "check_against_measurements": {"summary": "Against measurements on dense films and bulk glasses of oxides and oxynitrides, this method's mean error, and its root-mean-square error in a change, were: density 1% low and 5% (45 cases); Young's modulus 18% low and 21% (29 cases); index 1% high and 3% (34 cases); dielectric constant κ 3% low and 37% (76 cases); Tauc gap 13% low and 23% (31 cases, and 1 with no value). Over amorphous materials of all sorts, they were 1% high and 2% for 50 bond lengths, and 1% high and 13% for 53 coordination numbers. No formation energy or thermal conductivity was compared.", "properties": {"density": {"bar": "met", "least_change_taken_as_resolved": "12%"}, "Young's modulus": {"bar": "missed, with an error in a change of 21% (23% among films), against a bar of 11% and 64% for predicting no change", "least_change_taken_as_resolved": "26%"}, "refractive index": {"bar": "missed, with an error in a change of 4.1% among films, against a bar of 3.5% and 19% for predicting no change", "least_change_taken_as_resolved": "7%"}, "dielectric constant κ": {"bar": "missed, with an error in a change of 37% (45% among films), against a bar of 15% and 90% for predicting no change", "least_change_taken_as_resolved": "57%"}, "Tauc gap": {"bar": "missed, with an error in a change of 23%, against a bar of 9% and 39% for predicting no change", "least_change_taken_as_resolved": "26%"}, "mean bond length": {"bar": "missed, with an error in a change of 2.7% among films, against a bar of 2% and 22% for predicting no change", "least_change_taken_as_resolved": "4%"}, "mean coordination number": {"bar": "missed, with an error in a change of 13% (15% among films), against a bar of 10% and 69% for predicting no change", "least_change_taken_as_resolved": "17%"}}}, "atoms_in_the_cell": {"Nb": 16, "O": 70, "Ti": 15}, "density_g_per_cm3": 4.302, "youngs_modulus_gpa": 89.838, "mean_coordination": 5.548, "mean_bond_length_angstrom": 1.939, "formation_energy_ev_per_atom": -3.04, "bulk_modulus_gpa": 67.21, "shear_modulus_gpa": 35.17, "failures": [], "structure_from_the_learned_potential": {"cubic_cell_side_angstrom": 10.858, "positions_angstrom": {"Nb": [[1.264, 6.222, 8.451], [8.112, 5.352, 3.682], [5.2, 8.825, 7.146], [3.555, 1.445, 2.955], [9.414, 10.692, 9.975], [7.094, 1.036, 7.628], [0.188, 2.971, 9.784], [8.419, 9.838, 5.188], [4.85, 8.738, 10.77], [7.281, 1.499, 2.539], [2.022, 9.241, 2.19], [7.739, 9.002, 1.826], [4.834, 2.926, 8.778], [9.981, 7.299, 0.269], [2.862, 0.59, 10.545], [4.26, 5.493, 6.76]], "O": [[6.787, 2.758, 8.779], [5.45, 4.374, 5.686], [7.732, 0.345, 9.317], [10.446, 3.825, 4.405], [4.366, 10.513, 0.437], [6.728, 5.188, 10.553], [0.87, 6.558, 4.756], [1.663, 4.458, 3.062], [1.617, 9.091, 4.26], [0.647, 5.147, 7.046], [3.298, 1.909, 1.228], [3.528, 3.597, 7.492], [3.341, 10.386, 3.186], [7.856, 0.65, 4.332], [8.466, 4.711, 1.916], [8.398, 10.767, 6.867], [2.217, 10.077, 9.38], [7.96, 0.035, 1.47], [6.108, 8.783, 2.729], [1.816, 2.881, 5.77], [1.601, 10.62, 1.028], [4.562, 8.98, 8.971], [5.623, 5.003, 8.093], [8.031, 5.204, 7.774], [8.43, 7.3, 1.531], [7.439, 3.114, 3.631], [1.598, 1.556, 3.326], [4.301, 3.852, 10.308], [1.166, 4.702, 9.916], [9.372, 3.826, 10.11], [5.811, 10.573, 7.21], [6.539, 7.709, 8.068], [9.547, 9.226, 0.318], [0.582, 3.172, 1.091], [4.63, 9.283, 5.106], [3.92, 3.156, 3.856], [10.781, 2.454, 8.017], [4.965, 7.078, 6.094], [1.494, 0.021, 6.536], [4.785, 6.83, 10.598], [1.859, 2.006, 9.81], [8.922, 9.161, 3.367], [3.027, 5.059, 5.306], [7.14, 2.498, 0.909], [10.514, 10.173, 8.616], [5.513, 1.124, 2.817], [10.193, 1.335, 10.602], [9.546, 1.991, 2.9], [4.297, 1.249, 9.24], [0.39, 8.234, 2.236], [0.905, 7.841, 7.56], [10.759, 5.87, 1.285], [6.988, 8.735, 5.508], [3.236, 8.315, 1.214], [0.68, 7.285, 10.033], [6.646, 6.394, 3.925], [3.631, 1.017, 5.228], [10.071, 8.927, 5.556], [3.149, 9.146, 6.926], [5.483, 2.234, 6.854], [10.205, 1.388, 5.408], [4.023, 6.846, 3.551], [5.219, 4.772, 2.234], [9.407, 6.591, 3.94], [8.825, 6.79, 9.782], [3.084, 6.255, 8.169], [8.218, 4.479, 5.411], [8.016, 2.392, 6.533], [3.08, 5.482, 1.304], [6.671, 8.857, 0.105]], "Ti": [[1.33, 4.858, 1.154], [1.067, 4.869, 5.194], [6.98, 3.986, 6.832], [0.32, 2.726, 2.916], [3.644, 5.083, 3.136], [4.87, 5.214, 0.497], [7.955, 3.989, 0.359], [7.196, 6.242, 8.922], [3.848, 2.752, 5.718], [0.671, 1.683, 6.49], [10.711, 7.983, 4.119], [1.393, 9.562, 7.878], [2.931, 10.049, 5.229], [8.886, 2.618, 4.775], [5.426, 7.809, 4.163]]}}, "structure_relaxed_by_dft": {"cubic_cell_side_angstrom": 10.867, "positions_angstrom": {"Nb": [[1.281, 6.2, 8.457], [8.117, 5.368, 3.706], [5.129, 8.803, 7.207], [3.563, 1.432, 2.947], [9.381, 10.71, 10.031], [7.061, 1.028, 7.619], [0.209, 2.96, 9.784], [8.433, 9.867, 5.171], [4.877, 8.744, 10.822], [7.311, 1.496, 2.499], [2.019, 9.252, 2.183], [7.757, 8.983, 1.807], [4.831, 2.942, 8.771], [10.039, 7.307, 0.303], [2.891, 0.611, 10.549], [4.259, 5.488, 6.747]], "O": [[6.782, 2.808, 8.713], [5.47, 4.361, 5.71], [7.735, 0.417, 9.317], [10.442, 3.831, 4.394], [4.398, 10.532, 0.427], [6.743, 5.173, 10.554], [0.862, 6.555, 4.743], [1.679, 4.468, 3.076], [1.592, 9.111, 4.248], [0.681, 5.139, 7.037], [3.311, 1.925, 1.216], [3.52, 3.608, 7.483], [3.35, 10.384, 3.197], [7.863, 0.684, 4.305], [8.508, 4.732, 1.941], [8.372, 10.786, 6.859], [2.188, 10.131, 9.373], [7.967, 0.041, 1.423], [6.085, 8.761, 2.672], [1.803, 2.876, 5.756], [1.618, 10.632, 1.018], [4.491, 8.932, 9.024], [5.624, 5.023, 8.101], [8.055, 5.248, 7.807], [8.432, 7.283, 1.563], [7.475, 3.143, 3.612], [1.603, 1.558, 3.309], [4.306, 3.857, 10.305], [1.168, 4.703, 9.914], [9.412, 3.83, 10.116], [5.806, 10.517, 7.239], [6.517, 7.718, 8.096], [9.542, 9.215, 0.346], [0.609, 3.181, 1.092], [4.598, 9.271, 5.138], [3.93, 3.136, 3.873], [10.798, 2.439, 8.014], [4.99, 7.08, 6.118], [1.441, 0.008, 6.537], [4.855, 6.835, 10.672], [1.902, 2.038, 9.806], [8.945, 9.219, 3.337], [3.044, 5.061, 5.284], [7.182, 2.545, 0.901], [10.461, 10.173, 8.66], [5.528, 1.151, 2.789], [10.238, 1.324, 10.608], [9.549, 1.98, 2.846], [4.331, 1.249, 9.253], [0.388, 8.23, 2.218], [0.872, 7.832, 7.622], [10.77, 5.857, 1.33], [7.01, 8.755, 5.415], [3.251, 8.324, 1.228], [0.705, 7.264, 10.083], [6.646, 6.406, 3.954], [3.593, 0.996, 5.236], [10.072, 8.945, 5.559], [3.093, 9.142, 6.951], [5.422, 2.164, 6.85], [10.194, 1.389, 5.374], [4.042, 6.839, 3.568], [5.251, 4.758, 2.254], [9.399, 6.627, 3.959], [8.842, 6.782, 9.847], [3.1, 6.272, 8.17], [8.235, 4.492, 5.433], [7.962, 2.389, 6.509], [3.113, 5.459, 1.309], [6.714, 8.878, 0.064]], "Ti": [[1.345, 4.866, 1.17], [1.074, 4.862, 5.173], [7.01, 4.034, 6.884], [0.306, 2.717, 2.912], [3.666, 5.083, 3.147], [4.898, 5.193, 0.513], [8.013, 4.037, 0.376], [7.211, 6.278, 8.973], [3.855, 2.73, 5.732], [0.652, 1.68, 6.472], [10.712, 7.997, 4.122], [1.343, 9.573, 7.901], [2.91, 10.051, 5.236], [8.857, 2.621, 4.778], [5.449, 7.843, 4.168]]}}, "run_times": ["melt and quench on the learned potential PET-MAD-S 1.6 (with VASP's single points, to correct its pressure), 6 runs (101 to 104 atoms): 4,523 to 9,401 s each on 4 vCPUs (AMD EPYC, Intel Xeon).", "r²SCAN+rVV10 relaxation in VASP, 6 runs (101 to 104 atoms): 862 to 3,298 s each on 16 vCPUs (AMD EPYC, Intel Xeon).", "r²SCAN response to a field in VASP, 4 runs (101 to 104 atoms): 2,591 to 4,402 s each on 16 vCPUs (AMD EPYC).", "r²SCAN+rVV10 force constants in VASP, 4 runs (101 to 104 atoms): 786 to 1,187 s each on 16 vCPUs (AMD EPYC).", "r²SCAN+rVV10 elastic constants in VASP, 6 runs (101 to 104 atoms): 1,039 to 4,014 s each on 16 vCPUs (AMD EPYC, Intel Xeon).", "HSE06 levels in VASP, 4 runs (101 to 104 atoms): 226 to 359 s each on 16 vCPUs (AMD EPYC).", "r²SCAN optical spectrum in VASP, 4 runs (101 to 104 atoms): 888 to 1,083 s each on 16 vCPUs (AMD EPYC, Intel Xeon)."]}